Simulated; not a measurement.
{"formula": "BaPdAgSb2", "space_group": "P4/nmm", "property": "relaxed structure and formation energy", "method": {"name": "r²SCAN+rVV10", "program": "dft"}, "notes": ["A learned potential took the relaxation's first steps, and DFT finished it. No distortion of lower symmetry was looked for, except any that an order of spins or orbitals brings, so the crystal may be unstable against one.", "The values with spin–orbit coupling rest on a further run, with no atom moved. All the others leave it out.", "The hull is built from a list of measured and predicted phases of these elements, in the same method. Most of those were relaxed by a learned potential and then loosely by DFT, which in a few left the potential's cell as it was.", "In our tests the cohesive energies of 22 transition metals missed by 0.4 eV per atom on average, and a compound carries its elements' errors in proportion.", "The states at the Fermi level are averaged over about 0.1 eV.", "A label such as Sb1 counts that element's sites, in the structure's order.", "The formation energy is relative to bcc Ba, fcc Pd (ferromagnetic in r²SCAN+rVV10, unlike the real metal; the moments lower that metal by about 10 meV per Pd atom), fcc Ag and rhombohedral Sb.", "Our list of phases has no other structure of this formula, so none was compared."], "values": {"formation_energy_eV_per_atom": -0.763, "energy_above_hull_meV_per_atom": 0, "cohesive_energy_eV_per_atom": 3.85, "band_gap_eV": 0.0, "states_at_fermi_level_per_eV_per_atom": 0.32, "unenhanced_sommerfeld_coefficient_mJ_per_K2_per_mol_of_atoms": 0.76, "density_g_per_cm3": 7.82, "volume_Å3_per_atom": 25.29, "magnetic_order": "none", "formation_energy_with_spin_orbit_eV_per_atom": -0.762, "band_gap_with_spin_orbit_eV": 0.0, "states_at_fermi_level_with_spin_orbit_per_eV_per_atom": 0.31, "dimensions_of_bonding": 3, "is_polar": false, "nearest_neighbours_Å": {"Pd–Sb": 2.68, "Ag–Sb": 2.86, "Ba–Sb": 3.6}, "neighbours": {"Ba": "8 Sb (4 at 3.60 and 4 at 3.64 Å), 4 Ag at 3.66 Å and 4 Pd at 3.69 Å [1 more Sb at 4.33 Å]", "Pd": "5 Sb (1 at 2.68 and 4 at 2.71 Å) and 4 Ba at 3.69 Å", "Ag": "4 Sb at 2.86 Å, 4 Ag at 3.39 Å and 4 Ba at 3.66 Å", "Sb1": "4 Pd at 2.71 Å, 4 Sb at 3.39 Å and 4 Ba at 3.64 Å", "Sb2": "1 Pd at 2.68 Å, 4 Ag at 2.86 Å and 4 Ba at 3.60 Å"}, "lowest_mixture_of_other_formulas": [{"formula": "BaPdSb2", "space_group": "Cmcm", "share_of_atoms": 0.8, "formation_energy_eV_per_atom": -0.915, "structure_is_from": "the Materials Project"}, {"formula": "Ag", "share_of_atoms": 0.2}], "energy_above_that_mixture_meV_per_atom": -32}, "structure": {"origin_choice": 2, "cell": {"a": 4.79, "c": 11.022}, "sites": [["Ba", "2c", 0.25, 0.25, 0.2513], ["Pd", "2c", 0.25, 0.25, 0.6151], ["Ag", "2a", 0.75, 0.25, 0], ["Sb", "2b", 0.75, 0.25, 0.5], ["Sb", "2c", 0.25, 0.25, 0.8584]], "relaxed_in": "r²SCAN+rVV10", "before_relaxation": {"source": "a calculated one from the Open Quantum Materials Database", "space_group": "P4/nmm", "origin_choice": 2, "cell": {"a": 4.826, "c": 11.179}, "sites": [["Ba", "2c", 0.25, 0.25, 0.2513], ["Pd", "2c", 0.25, 0.25, 0.616], ["Ag", "2a", 0.75, 0.25, 0], ["Sb", "2b", 0.75, 0.25, 0.5], ["Sb", "2c", 0.25, 0.25, 0.8582]]}}, "notes_on_the_results": {"notes": ["The relaxed crystal is itself among the listed phases, one from OQMD.", "No lower state came from starting with parallel or opposed spins."], "on_the_method": {"known_error": "On compounds with a large volume per atom in our tests, it missed measured formation enthalpies by 0.06 eV per atom and volumes by 1.7% on average. Its competing phases and elements may have used any of our builds. Put on one zero, their energies agreed within 0.13 meV per atom in nine of ten, but about one magnetic run in fifty ended in another state."}}, "run_times": {"relaxation_and_ground_state": ["The learned potential PET-MAD, first guess at the structure, which DFT may not use (10 atoms): 11 s on 4 vCPUs (AMD EPYC).", "r²SCAN+rVV10 single point, 7 runs (10 atoms): from 7 s (128 k-points, light settings) to 16 s (128 k-points, spin-polarised, light settings) on 4 vCPUs (AMD EPYC), summing to 82 s.", "r²SCAN+rVV10 single point, 4 runs (20 atoms, 64 k-points, spin-polarised, light settings): 10 to 42 s each on 16 vCPUs, summing to 82 s.", "r²SCAN+rVV10 relaxation (10 atoms, 144 k-points, 5 steps): 8 s on 16 vCPUs (AMD EPYC).", "r²SCAN+rVV10 single point with band energies (10 atoms, 192 k-points, bands at 101 k-points): 12 s on 16 vCPUs (Intel Xeon).", "r²SCAN+rVV10 single point with density of states (10 atoms, 72 k-points, 576-point k-mesh for the density of states): 17 s on 16 vCPUs (Intel Xeon).", "r²SCAN+rVV10+SOC single point with density of states (10 atoms, 72 k-points, 576-point k-mesh for the density of states): 23 s on 16 vCPUs (Intel Xeon).", "Together these used 44 vCPU-minutes."]}}